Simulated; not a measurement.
{"formula": "TmCrTeO6", "space_group": "P-31c", "property": "electronic permittivity and Born charges", "method": {"name": "HSE06 perturbation theory, with the ions held, on the structure from r²SCAN+U (U = 1 eV on Cr), in its magnetic order and averaged over that order's domains", "program": "our DFT code", "known_error": "In our tests of HSE06 on 15 magnetic insulators, beside four in which it gave no value or didn't finish, the electronic permittivity was typically 6% from the measured one, and no crystal's mean error was much over 10%, except in two compounds of Eu, whose values were 20 and 51% too high, but no tested crystal had 4f in the core."}, "notes": ["The indices and the reflectance, at normal incidence, hold well below the gap and above the vibrations, and the polarisability is by Clausius and Mossotti's relation. A single permittivity is a mean over directions, and the single index and the reflectance follow from the mean electronic permittivity. The principal indices are listed lowest first, and the birefringence is their spread.", "Tensors have x along a and y in the plane of a and b, and a Born tensor is that of the atom at its site's listed position, with a row for each direction of the field.", "The structure's stability wasn't tested in HSE06.", "The values leave out spin–orbit coupling.", "The remaining notes are on the crystal's structure and ground state.", "Tm is calculated as trivalent, with its 4f electrons held in the core, so their moment and levels are left out. Its PAW file is pslibrary's, regenerated with an added f projector that was set by agreement with VASP.", "Tm's empty 4f level may really lie below the conduction band, and narrow the gap.", "In our tests on oxides, the gap in r²SCAN with a U missed measured ones by 0.5 eV on average, and was about as often too wide as too narrow.", "The ground state's values with spin–orbit coupling are our DFT code's without it, plus the changes that VASP finds in r²SCAN+U, since our DFT code can't add it with our PAW files that hold 4f electrons in the core.", "r²SCAN+U can choose the wrong magnetic order, or give one to a crystal that really has none."], "caution": "Some of these results are doubtful; see the notes after them.", "values": {"electronic_permittivity": 3.82, "refractive_index": 1.95, "principal_refractive_indices": [1.845, 2.006, 2.006], "birefringence": 0.161, "reflectance_below_the_gap": 0.104, "electronic_polarisability_Å3_per_formula_unit": 12.4, "electronic_permittivity_tensor": [[4.02, 0, 0], [0, 4.02, 0], [0, 0, 3.4]], "born_charges_e": [{"site": "Tm", "mean": 4.25, "tensor": [[3.99, -0.16, 0], [0.16, 3.99, 0], [0, 0, 4.77]]}, {"site": "Cr", "mean": 2.98, "tensor": [[3.46, 0, 0], [0, 3.46, 0], [0, 0, 2.01]]}, {"site": "Te", "mean": 5.08, "tensor": [[5.62, 0, 0], [0, 5.62, 0], [0, 0, 4.0]]}, {"site": "O", "mean": -2.05, "tensor": [[-2.3, -0.2, 0.39], [-0.12, -2.05, -0.59], [0.36, -0.7, -1.8]]}]}, "structure": {"cell": {"a": 5.102, "c": 9.535}, "sites": [["Tm", "2b", 0, 0, 0], ["Cr", "2c", "1/3", "2/3", 0.25], ["Te", "2d", "2/3", "1/3", 0.25], ["O", "12i", 0.009, 0.3621, 0.6384]], "relaxed_in": "r²SCAN+U (U = 1 eV on Cr)", "starting_structure": "a calculated one from the Materials Project"}, "ground_state": {"method": "r²SCAN+U", "program": "our DFT code", "energy_above_hull_meV_per_atom": 0, "magnetic_order_without_4f_moments": "antiferromagnetic"}, "notes_on_the_results": {"notes": ["The field's k-mesh was a little too coarse. So HSE06's response is corrected by half of the change that PBEsol+U shows from that mesh to a converged one, since HSE06's electronic permittivity changed by about that share in our tests. Uncorrected, the mean electronic permittivity is 3.81.", "The remaining notes are on the crystal's structure and ground state.", "Learned potentials relaxed some other structures of this formula and put them higher, and DFT didn't calculate them, so one may still be lower."]}, "run_times": {"this_property": ["Our DFT code, HSE06 single point (36 atoms, 12 k-points, spin-polarised): 6.2 min on 16 vCPUs (AMD EPYC).", "Our DFT code, HSE06 DFPT permittivity and Born charges with their ground state (36 atoms, 12 k-points, spin-polarised): 41 min on 32 vCPUs (AMD EPYC).", "Our DFT code, PBEsol+U single point (36 atoms, 24 k-points, spin-polarised): 53 s on 4 vCPUs (AMD EPYC).", "Our DFT code, PBEsol+U single point (36 atoms, 90 k-points, spin-polarised): 38 s on 16 vCPUs (AMD EPYC).", "Our DFT code, PBEsol+U single point with band energies, 2 runs (36 atoms, 90 k-points, spin-polarised): 45 s (bands at 10 k-points) and 70 s (bands at 47 k-points) on 16 vCPUs (AMD EPYC).", "Our DFT code, PBEsol+U DFPT permittivity and Born charges with their ground state, 2 runs (36 atoms, spin-polarised): 2.5 min (12 k-points) and 11 min (45 k-points, 96-point k-mesh for the field's response in a reduced basis) on 16 vCPUs (AMD EPYC).", "Together these used 28 vCPU-hours."]}}